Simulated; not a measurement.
{"formula": "Tl3Mg2SnCl9", "space_group": "P-3m1", "property": "refractive index and optical absorption", "method": {"name": "r²SCAN+rVV10 by independent particles, moved to HSE06's gap, without excitons, local fields, phonons or spin–orbit coupling", "program": "dft", "known_error": "In our tests on 54 crystals with direct gaps over 1.2 eV, it missed the refractive index measured below the gap by 3% on average, while Abbe numbers were about a quarter too high, and absorption near the edge was often only half the measured."}, "notes": ["If p, d or f levels of Tl form a band edge, spin–orbit coupling mixes them, which can brighten a weak or forbidden transition, though not one that parity forbids.", "The onsets share the error of HSE06's gap. In our tests on ten halides of Tl or Pb, HSE06 without spin–orbit coupling missed the measured gap by 0.3 eV on average, either way.", "In our tests on five halides of Tl or Pb, HSE06's gap with the coupling was 0.4 to 1.0 eV narrower than the measured one.", "The remaining notes are on the crystal's structure and ground state.", "Without spin–orbit coupling, the gap in r²SCAN+rVV10 of a halide of Tl or Pb is typically about 10% too narrow.", "With spin–orbit coupling a gap in r²SCAN+rVV10 is usually too narrow, so it needn't be nearer the real one than the gap without."], "caution": "Some of these results are doubtful; see the notes after them.", "structure": {"cell": {"a": 7.138, "c": 9.164}, "sites": [["Tl", "1a", 0, 0, 0], ["Tl", "2d", "1/3", "2/3", 0.2919], ["Mg", "2d", "1/3", "2/3", 0.8432], ["Sn", "1b", 0, 0, 0.5], ["Cl", "3e", 0.5, 0, 0], ["Cl", "6i", 0.171, 0.829, 0.6923]], "relaxed_in": "r²SCAN+rVV10", "starting_structure": "a calculated one from the Alexandria database"}, "values": {"refractive_index_at_long_wavelengths": 1.96, "electronic_permittivity": 3.83, "refractive_index_at_589_nm": 2.01, "refractive_index_at_589_nm_by_polarisation": {"across c": 2.01, "along c": 2.03}, "birefringence_at_long_wavelengths": 0.017, "birefringence_at_589_nm": 0.017, "abbe_number": 23, "onset_of_direct_absorption_at_1_per_μm_eV": 4.18, "onset_above_band_gap_eV": 0.29, "onset_of_direct_absorption_at_10_per_μm_eV": 4.83, "direct_absorption_at_589_nm_per_μm": 0, "efficiency_of_an_ideal_solar_cell_0.5_μm_thick_by_direct_absorption_percent": 0.0}, "ground_state": {"method": "r²SCAN+rVV10", "program": "dft", "energy_above_hull_meV_per_atom": 54, "magnetic_order": "none"}, "notes_on_the_results": {"notes": ["Every transition is moved up by 0.62 eV, which makes the least direct gap 3.95 eV, as in HSE06. The band gap in HSE06 is 3.89 eV, and without phonons nothing is absorbed between the two.", "The transition across r²SCAN+rVV10's least direct gap, at L, is forbidden or nearly so: its Kane energy 2|p|²/m is under 0.01 eV. The first transition at that point whose mean Kane energy is 1 eV or more lies 0.98 eV higher.", "The polarisations' onsets lie close together: their spread, from where one reaches 1 per μm to where all do, is 0.02 eV.", "Up to 11 eV, the mean ε₂, smoothed by 0.1 eV, has 5 peaks, of which the lowest in energy and the most prominent are 0.79 at 4.4 eV, 7.4 at 7.3 eV, 2.2 at 9.1 eV and 4.7 at 10.5 eV.", "Spin–orbit coupling, which is left out, narrows the least direct gap by 0.32 eV, and may move the onsets by as much."]}, "run_times": {"this_property": ["HSE06 single point with band energies (15 atoms, 18 k-points, bands at 3 k-points): 33 s on 16 vCPUs (Intel Xeon).", "r²SCAN+rVV10 single point with independent-particle optics (15 atoms, 48 k-points, 141 bands, k·p interpolation between the k-points): 90 s on 4 vCPUs (Intel Xeon).", "r²SCAN+rVV10 single point with independent-particle optics (15 atoms, 48 k-points, 1 k-point for the optics, 32 empty bands): 43 s on 4 vCPUs (Intel Xeon).", "Together these used 18 vCPU-minutes."]}}